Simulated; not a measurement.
{"material": "Mg₂La on 4H-SiC(0001)", "family": "contacts to silicon carbide", "design": {"semiconductor": "4H-SiC", "face": "(0001)", "contact": "Mg2La"}, "name": "Mg₂La on 4H-SiC(0001)", "semiconductor": "4H-SiC", "semiconductor_face": "(0001)", "contact": "Mg2La", "contact_structure": "relaxed from COD 2206344", "contact_space_group": "Fd-3m", "spin": "none, so any magnetic order is left out", "terminating_element": null, "segregated_element": null, "method": "Periodic cells of alternating semiconductor and contact, each with two interfaces and its own orientation of the contact, which takes the strain. The learned potential PET-MAD chose each cell's endings and arrangement. Our DFT code then relaxed all but the semiconductor's middle in r²SCAN (PAW, 480 eV). A barrier joins r²SCAN's Fermi level to the bulk's HSE06 band edges through the electrostatic potential in that middle, with spin–orbit coupling in the valence edge. It is the named face's, and the interface energy is the mean of that face's and the opposite one's. The interface energy is against the bulk semiconductor and the strained contact, whose strain energy is the learned potential's, at the chemical potentials given, which are in the middle of any range that is left free, and against the pure element for any added atoms. That with no reservoir has each cell at the potentials that favour it least, of those that the two crystals allow. A relaxation has settled once its forces are under 0.12 eV/Å and the next step promises under 0.03 eV, or once they are under 0.35 eV/Å and two steps have gained under 0.03 eV.", "check_against_measurements": {"summary": "This method failed its comparison with measurements on such contacts. Against 8 published barriers of cleanly laid or reacted contacts on bare 6H-SiC, it was 0.39 eV off (root mean square), and 0.18 eV too high on average. Seven more, on oxygen-covered 3C-SiC, were 0.71 eV too low. Over all 15, the difference between two contacts was 0.51 eV off, which is worse than the 0.41 eV of predicting none, and had the right sign in only 12 of 23 pairs that differ by 0.2 eV or more. Most compounds, and interface energies, are unchecked. The calculated gaps are 0.11 to 0.14 eV under the measured ones in Hara's thesis (Kyoto University). So these values are this method's, and aren't known to be a real contact's.", "properties": {}}, "notes": ["with one cell, the barrier is that of the arrangement found, and another search could give a different one", "on this polar face the barrier is rough, as the potential's slope in the semiconductor's middle is followed in a straight line to the face", "every interface is clean and at 0 K; the search lets the outer 3 to 4 Å of each crystal mix, which for a reactive metal can take up most or all of the contact, as that may be only 11 Å thick", "the search is short and can miss the lowest arrangement, and the barriers have no image lowering or band bending", "the k-mesh is shifted to leave out the zone's centre, so states at a band's very edge aren't sampled; a negative barrier means that the Fermi level lies in the band, and its size is rough", "VASP supplied the band edges' small steps from the k-mesh to the true extrema, and the spin–orbit shift", "the search could add or remove outer atoms, so the element that meets the contact needn't be the one that usually ends this face"], "electron_barrier_eV": 1.13, "hole_barrier_eV": 2.0, "hse06_band_gap_eV": 3.14, "interface_energy_J_per_m2": 1.13, "interface_energy_with_no_reservoir_J_per_m2": 1.31, "values_are": "means over the cells", "cells_without_a_result": 0, "barrier_standard_error_eV": 0.27, "barrier_standard_error_is": "from the 0.27 eV by which such a contact's cells usually scatter", "chemical_potentials_against_the_elements_eV": {"Si": -0.36, "C": -0.36, "Mg": -0.12, "La": -0.23}, "cells": [{"contact_face": "(111)", "contact_strains_percent": [-1.1, -1.1], "area_angstrom2": 32.8, "formula": "C36La6Mg12Si38", "electron_barrier_eV": 1.13, "hole_barrier_eV": 2.0, "interface_energy_J_per_m2": 1.13, "rough_electron_barrier_at_the_opposite_face_eV": 1.28, "k_mesh": [6, 6, 1], "largest_force_eV_per_angstrom": 0.063, "relaxation_settled": true, "thickest_mixed_layer_angstrom": 0.0, "contact_atoms": 18, "contact_atoms_over_3.6_angstrom_from_the_semiconductors": 11, "structure_from_the_learned_potential": {"lattice_angstrom": [[6.152, 0.0, 0.0], [-3.076, 5.327, 0.0], [0.537, -0.55, 38.469]], "species": ["La", "Mg", "La", "Mg", "Mg", "Mg", "C", "C", "C", "C", "Si", "Si", "Si", "Si", "C", "C", "C", "C", "Si", "Si", "Si", "Si", "C", "C", "C", "C", "Si", "Si", "Si", "Si", "C", "C", "C", "C", "Si", "Si", "Si", "Si", "C", "C", "C", "C", "Si", "Si", "Si", "Si", "C", "C", "C", "C", "Si", "Si", "Si", "Si", "C", "C", "C", "C", "Si", "Si", "Si", "Si", "C", "C", "C", "C", "Si", "Si", "Si", "Si", "C", "C", "C", "C", "Si", "Si", "Si", "Si", "Si", "Si", "La", "Mg", "La", "Mg", "Mg", "Mg", "La", "Mg", "La", "Mg", "Mg", "Mg"], "cartesian_positions_angstrom": [[1.531, 4.439, -14.998], [-1.543, 2.664, -14.295], [1.538, 0.885, -13.047], [0.022, 3.562, -11.914], [3.052, 3.563, -11.917], [4.613, 0.856, -11.915], [0.002, 5.322, -10.434], [1.536, 2.666, -10.434], [3.068, 5.322, -10.434], [-1.54, 2.66, -10.424], [-1.54, 4.459, -9.771], [0.018, 1.762, -9.771], [3.054, 1.762, -9.771], [1.536, 4.437, -9.72], [3.073, 1.772, -7.883], [-1.539, 4.44, -7.883], [0.002, 1.772, -7.883], [1.537, 4.437, -7.861], [4.614, 0.89, -7.24], [-0.004, 3.546, -7.24], [3.08, 3.547, -7.24], [1.538, 0.885, -7.238], [-0.001, 3.55, -5.351], [1.538, 0.887, -5.35], [3.077, 3.55, -5.352], [4.614, 0.889, -5.351], [1.538, 4.439, -4.724], [3.076, 1.775, -4.721], [-1.538, 4.439, -4.721], [-0.0, 1.775, -4.721], [1.538, 4.44, -2.836], [3.076, 1.776, -2.836], [-1.538, 4.44, -2.836], [0.0, 1.776, -2.836], [0.0, 0.0, -2.205], [-1.538, 2.664, -2.205], [3.076, 0.0, -2.205], [1.538, 2.664, -2.205], [0.0, 0.0, -0.312], [-1.538, 2.664, -0.312], [3.076, 0.0, -0.312], [1.538, 2.664, -0.312], [1.538, 4.44, 0.312], [3.076, 1.776, 0.312], [-1.538, 4.44, 0.312], [0.0, 1.776, 0.312], [1.538, 4.44, 2.199], [3.076, 1.776, 2.199], [-1.538, 4.44, 2.199], [0.0, 1.776, 2.199], [0.0, 3.552, 2.83], [1.538, 0.888, 2.83], [3.076, 3.552, 2.83], [4.614, 0.888, 2.83], [-0.001, 3.554, 4.733], [1.542, 0.887, 4.72], [3.073, 3.555, 4.742], [4.616, 0.891, 4.727], [1.531, 4.448, 5.354], [3.074, 1.77, 5.344], [-1.537, 4.448, 5.351], [0.009, 1.772, 5.338], [0.02, 1.768, 7.225], [3.075, 1.764, 7.242], [-1.542, 4.451, 7.256], [1.523, 4.454, 7.26], [-1.523, 2.656, 7.804], [1.549, 2.678, 7.859], [3.06, 5.328, 7.885], [-0.011, 5.329, 7.917], [-1.493, 2.635, 9.651], [1.572, 2.702, 9.745], [3.037, 5.323, 9.808], [-0.043, 5.328, 9.937], [0.047, 1.798, 10.352], [3.123, 1.853, 10.368], [-1.623, 4.349, 10.376], [1.518, 4.425, 10.555], [3.973, 2.934, 12.457], [0.108, 2.289, 12.629], [2.421, 0.243, 13.03], [2.053, 3.881, 13.965], [-1.039, 2.119, 15.219], [0.534, 4.758, 16.661], [-2.556, 4.774, 16.697], [2.056, 2.092, 16.692], [-1.013, 2.105, 18.502], [2.067, 0.334, 19.203], [2.063, 3.889, 19.844], [-1.006, 3.896, 21.706], [0.54, 1.215, 21.714], [3.599, 1.216, 21.71]]}, "structure_relaxed_in_r2scan": {"lattice_angstrom": [[6.152, 0.0, 0.0], [-3.076, 5.327, 0.0], [0.495, -0.545, 38.716]], "species": ["La", "Mg", "La", "Mg", "Mg", "Mg", "C", "C", "C", "C", "Si", "Si", "Si", "Si", "C", "C", "C", "C", "Si", "Si", "Si", "Si", "C", "C", "C", "C", "Si", "Si", "Si", "Si", "C", "C", "C", "C", "Si", "Si", "Si", "Si", "C", "C", "C", "C", "Si", "Si", "Si", "Si", "C", "C", "C", "C", "Si", "Si", "Si", "Si", "C", "C", "C", "C", "Si", "Si", "Si", "Si", "C", "C", "C", "C", "Si", "Si", "Si", "Si", "C", "C", "C", "C", "Si", "Si", "Si", "Si", "Si", "Si", "La", "Mg", "La", "Mg", "Mg", "Mg", "La", "Mg", "La", "Mg", "Mg", "Mg"], "cartesian_positions_angstrom": [[1.558, 4.425, -15.104], [-1.533, 2.656, -14.375], [1.523, 0.896, -13.217], [0.014, 3.564, -11.929], [3.055, 3.562, -11.933], [4.609, 0.867, -11.93], [0.005, 5.323, -10.425], [1.536, 2.671, -10.425], [3.067, 5.324, -10.425], [-1.54, 2.663, -10.406], [-1.54, 4.463, -9.773], [0.019, 1.764, -9.773], [3.053, 1.764, -9.773], [1.536, 4.439, -9.729], [3.072, 1.774, -7.878], [-1.539, 4.442, -7.878], [0.002, 1.774, -7.878], [1.537, 4.439, -7.857], [4.613, 0.892, -7.242], [-0.005, 3.549, -7.243], [3.079, 3.549, -7.243], [1.537, 0.888, -7.24], [-0.002, 3.551, -5.349], [1.538, 0.888, -5.347], [3.076, 3.551, -5.349], [4.613, 0.889, -5.349], [1.538, 4.439, -4.725], [3.076, 1.776, -4.723], [-1.538, 4.439, -4.723], [-0.0, 1.776, -4.723], [1.538, 4.44, -2.836], [3.076, 1.776, -2.836], [-1.538, 4.44, -2.836], [0.0, 1.776, -2.836], [0.0, 0.0, -2.205], [-1.538, 2.664, -2.205], [3.076, 0.0, -2.205], [1.538, 2.664, -2.205], [0.0, 0.0, -0.312], [-1.538, 2.664, -0.312], [3.076, 0.0, -0.312], [1.538, 2.664, -0.312], [1.538, 4.44, 0.312], [3.076, 1.776, 0.312], [-1.538, 4.44, 0.312], [0.0, 1.776, 0.312], [1.538, 4.44, 2.199], [3.076, 1.776, 2.199], [-1.538, 4.44, 2.199], [0.0, 1.776, 2.199], [0.0, 3.552, 2.83], [1.538, 0.888, 2.83], [3.076, 3.552, 2.83], [4.614, 0.888, 2.83], [-0.001, 3.554, 4.726], [1.54, 0.889, 4.713], [3.072, 3.556, 4.734], [4.615, 0.891, 4.723], [1.53, 4.448, 5.354], [3.073, 1.773, 5.342], [-1.537, 4.449, 5.345], [0.008, 1.774, 5.338], [0.018, 1.771, 7.219], [3.073, 1.774, 7.23], [-1.541, 4.452, 7.238], [1.522, 4.455, 7.252], [-1.525, 2.661, 7.799], [1.545, 2.68, 7.863], [3.064, 5.327, 7.879], [-0.014, 5.337, 7.904], [-1.496, 2.644, 9.64], [1.56, 2.694, 9.75], [3.048, 5.318, 9.79], [-0.032, 5.34, 9.892], [0.034, 1.787, 10.341], [3.118, 1.856, 10.361], [-1.604, 4.364, 10.371], [1.524, 4.432, 10.553], [4.009, 2.934, 12.463], [0.041, 2.047, 12.659], [2.556, 0.195, 13.043], [2.116, 3.822, 14.059], [-1.024, 2.116, 15.256], [0.538, 4.767, 16.725], [-2.546, 4.779, 16.8], [2.057, 2.088, 16.802], [-1.034, 2.125, 18.745], [2.057, 0.334, 19.317], [2.054, 3.877, 19.885], [-1.027, 3.887, 21.846], [0.51, 1.219, 21.85], [3.585, 1.217, 21.845]]}}], "notes_on_the_results": {"notes": ["the search could add or remove atoms at the chemical potentials given, as if from a reservoir, and the interface energy includes what that gained; had the two crystals been their only source, with pure elements left over, the same cells would give 1.31 J/m², or less if those elements reacted in turn"]}, "run_times": ["structure search with the learned potential PET-MAD (92 atoms): 374 s on 16 vCPUs (AMD EPYC).", "r²SCAN relaxation in our DFT code (92 atoms): 127 s on 16 vCPUs (AMD EPYC).", "r²SCAN single point in our DFT code (92 atoms): 178 s on 16 vCPUs (AMD EPYC)."]}